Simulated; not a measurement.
{"formula": "Tb2Al3Ge4", "space_group": "Cmce", "property": "orbital make-up of the electronic states", "method": {"name": "r²SCAN, with Löwdin's projections of the states", "program": "our DFT code", "known_error": "In our tests on 61 crystals, our DFT code and VASP agreed within 0.05 eV on a centre and 1 point on a share nine times in ten, but another choice of orbitals often changes a share by 10 to 60% of itself, and typically moves a centre by 0.1 eV, or by 0.3 for an early metal's d and 0.7 for a metal's p."}, "notes": ["Our DFT code projects the states on free atoms' orbitals, made orthogonal by Löwdin's method, and our own script averages over energy, so counts and shares are approximate.", "A shell's centre is the mean energy of the middle 80% of its filled states, over all its element's atoms, and its marks are the means around their 10% and 90% points. Its count includes its share of the bonds, so a formally empty shell has one too.", "Energies are from the Fermi level, and states are counted down to −17 eV. A shell may have gaps between its marks, so its centre is a mean and needn't be a level. Weight in a distant band can pull a mark far out, and the centre too.", "Densities of states are of both spins, and are converged to about 5%, except beside narrow peaks and in dips. Those at the Fermi level are averaged over about 0.1 eV, so beside a steep edge they take in its tail.", "The rest of the states lies in shells that aren't named, such as most elements' outer s, or in no orbital, as between the atoms. Most metals' empty p shells aren't projected on, so their neighbours' counts and shares take in part of that weight.", "The d shell of Tb is wide enough to take in part of the neighbours' states, so its weight in the filled states and at the Fermi level can be too high.", "The remaining notes are on the crystal's structure and ground state.", "Tb is calculated as trivalent, with its 4f electrons held in the core, so their moment and levels are left out. Its PAW file is pslibrary's, regenerated with an added f projector that was set by agreement with VASP."], "values": {"filled_shells": {"Tb 5d": {"electrons_per_atom": 2.2, "centre_eV": -3.35, "lower_mark_eV": -8.7, "upper_mark_eV": -0.8}, "Al 3p": {"electrons_per_atom": 1.9, "centre_eV": -5.34, "lower_mark_eV": -10.5, "upper_mark_eV": -1.8}, "Ge 4s": {"electrons_per_atom": 1.3, "centre_eV": -8.93, "lower_mark_eV": -11.5, "upper_mark_eV": -3.2}, "Ge 4p": {"electrons_per_atom": 2.9, "centre_eV": -3.54, "lower_mark_eV": -7.2, "upper_mark_eV": -1.2}}, "states_at_the_fermi_level_per_eV_per_atom": 0.23, "mean_states_per_eV_per_atom_in_ranges_from_the_fermi_level": {"−1.5 to 0 eV": 0.26, "−0.3 to 0 eV": 0.23, "0 to 0.3 eV": 0.3, "0 to 1.5 eV": 0.53}, "shares_at_the_fermi_level_percent": {"Tb 5d": 33, "Ge 4p": 27, "Al 3p": 15, "Ge 4s": 6, "the rest": 18}, "states_at_the_fermi_level_per_eV_per_atom_of_its_element": {"Tb 5d": 0.34, "Al 3p": 0.1, "Ge 4s": 0.033, "Ge 4p": 0.14}}, "structure": {"cell": {"a": 6.022, "b": 14.667, "c": 7.838}, "sites": [["Tb", "8f", 0, 0.1144, 0.419], ["Al", "4a", 0, 0, 0], ["Al", "8e", 0.25, 0.2845, 0.25], ["Ge", "8e", 0.25, 0.4552, 0.25], ["Ge", "8f", 0, 0.1866, 0.0545]], "relaxed_in": "r²SCAN", "starting_structure": "a calculated one from the Materials Project"}, "ground_state": {"method": "r²SCAN", "program": "our DFT code", "energy_above_hull_meV_per_atom": 55, "magnetic_order_without_4f_moments": "none"}, "notes_on_the_results": {"notes": ["Within 1.5 eV of the Fermi level the density of states, per eV and atom and averaged over about 0.1 eV, is highest (0.64) at +0.65 eV. Within 1.5 eV of the Fermi level it is lowest (0.15) at −0.35 eV."]}, "run_times": {"this_property": ["Our DFT code, r²SCAN single point with density of states (18 atoms, 245 k-points, 1,296-point k-mesh for the density of states): 55 s on 16 vCPUs (AMD EPYC)."]}}